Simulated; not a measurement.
{"formula": "AcCoAsO6", "space_group": "C2", "property": "band gap", "method": {"name": "HSE06, without phonons or spin–orbit coupling, but for the values that name the coupling", "program": "dft", "known_error": "In our tests on 44 magnetic insulators of 3d metals, HSE06 missed the measured gap, mostly an edge of absorption, by 0.7 eV on average, and was usually too wide."}, "notes": ["Whether the gap is direct is judged in the zone of the magnetic cell, which is twice as large as the crystal's primitive cell and folds its bands.", "Excitations within a partly filled d shell can absorb light far below this gap.", "That is with the moments along c, and is only an estimate, since a magnet's band edges may be other states in the two methods.", "The remaining notes are on the crystal's structure and ground state.", "The crystal's structure is within 0.1 Å of space group P312.", "r²SCAN+U can choose the wrong magnetic order, or give one to a crystal that really has none.", "With a U, an order of the d orbitals can distort a crystal far more than it really does."], "caution": "The crystal's structure or ground state is in some doubt; see the notes after the results.", "values": {"band_gap_eV": 3.04, "gap_type": "direct", "least_direct_gap_eV": 3.04, "band_gap_with_spin_orbit_eV": 3.03, "sizes_of_the_largest_moments_within_atomic_spheres_μB": {"Co": 0.94}}, "structure": {"cell": {"a": 4.945, "b": 8.491, "c": 5.396, "beta": 90.65}, "sites": [["Co", "2a", 0, 0, 0], ["Ac", "2b", 0, 0.3311, 0.5], ["As", "2a", 0, 0.6626, 0], ["O", "4c", 0.1131, 0.8264, 0.1939], ["O", "4c", 0.1875, 0.5238, 0.1948], ["O", "4c", 0.1977, 0.1363, 0.1945]], "relaxed_in": "r²SCAN+U (U = 2.3 eV on Co)", "starting_structure": "a calculated one from the Alexandria database"}, "ground_state": {"method": "r²SCAN+U", "program": "dft", "energy_above_hull_meV_per_atom": 107, "band_gap_eV": 1.82, "band_gap_with_spin_orbit_eV": 1.81, "magnetic_order": "antiferromagnetic"}, "notes_on_the_results": {"notes": ["The gap with spin–orbit coupling is HSE06's, less the 0.01 eV that the coupling takes from the gap in r²SCAN+U on this structure.", "The remaining notes are on the crystal's structure and ground state.", "The crystal's relaxation began in space group P312 with 9 atoms in the primitive cell, and didn't keep that symmetry."]}, "run_times": {"this_property": ["HSE06 single point with band energies (18 atoms, 36 k-points, bands at 5 k-points, spin-polarised): 2.3 min on 32 vCPUs (Intel Xeon)."]}}